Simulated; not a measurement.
{"formula": "V3Co2Pt3", "space_group": "Pmmm", "property": "magnetic ground state among collinear orders", "method": {"name": "r²SCAN", "program": "dft", "known_error": "On metals of V to Ni other than oxides and halides in our tests, it told rightly whether a magnet has a net moment or is an antiferromagnet in 82 of 96, made strong magnets' net moments 14% too large on average, and gave moments to 13 of 22 that have no magnetic order. Its competing phases and elements may have used any of our builds. Put on one zero, their energies agreed within 0.13 meV per atom in nine of ten, but about one magnetic run in fifty ended in another state."}, "notes": ["The moments are spins alone, and a site's is that within a sphere whose radius is about 0.4 of its atom's shortest bond.", "A label such as V2 counts that element's sites, in the structure's order.", "The values with spin–orbit coupling rest on a further run, with no atom moved and the spins started along c. All the others leave it out.", "r²SCAN puts the magnetic metals Cr, Fe and Co too low in energy beside many of their compounds, so one that has been made can seem unstable, most of all where that element is among its competing phases.", "Plain r²SCAN's moments in the antiferromagnetic metals that we tested were about right where the measured ones are large, but 1 to 2 μB too high where those are about 2 μB or less. Plain r²SCAN also gives moments, small or large, to many metals that have no magnetic order."], "caution": "Some of these results are doubtful; see the notes after them.", "structure": {"cell": {"a": 3.764, "b": 3.772, "c": 7.486}, "sites": [["V", "1a", 0, 0, 0], ["V", "2s", 0.5, 0, 0.2438], ["Co", "2r", 0, 0.5, 0.2496], ["Pt", "1c", 0, 0, 0.5], ["Pt", "1f", 0.5, 0.5, 0], ["Pt", "1h", 0.5, 0.5, 0.5]], "relaxed_in": "r²SCAN", "starting_structure": "a calculated one from the Alexandria database"}, "values": {"magnetic_order": "antiferromagnetic", "kind_of_order_is_decided_in_this_method": true, "net_moment_μB_per_formula_unit": 0.0, "site_moments_μB": {"V2": [0.54, -0.54], "Co": [1.52, -1.52]}, "with_spin_orbit": {"sizes_of_spin_moments_μB": {"V": {"from": 0.0, "to": 0.52}, "Co": 1.51}}, "without_it_on_the_same_k_points": {"sizes_of_spin_moments_μB": {"V": {"from": 0.0, "to": 0.56}, "Co": 1.52}}, "list_of_orders": [{"order": "the ground state's order (spins opposed in half of the Co–V2 pairs at 2.67 Å, none of the V2–V2 pairs at 3.71 Å and 2/3 of the Co–Co pairs at 3.77 Å)", "energy_meV_per_magnetic_atom": -10.7}, {"order": "spins opposed in 2/3 of the Co–Co pairs at 3.77 Å (no moment on V)", "energy_meV_per_magnetic_atom": -8.6}, {"order": "spins opposed in half of the Co–Co pairs at 3.77 Å (no moment on V)", "energy_meV_per_magnetic_atom": -1.1}, {"order": "spins opposed in all of the V1–V2 pairs at 2.65 Å, all of the Co–V2 pairs at 2.67 Å, none of the V2–V2 pairs at 3.71 Å and none of the Co–Co pairs at 3.77 Å (0.7 to 1.1 μB on V)", "energy_meV_per_magnetic_atom": 0}]}, "ground_state": {"method": "r²SCAN", "program": "dft", "energy_above_hull_meV_per_atom": 141}, "notes_on_the_results": {"notes": ["By their coarse meshes of k-points, the list's energies can be several meV off.", "Spins are opposed in half of the Co–V2 pairs at 2.66 Å and in none of the V2–V2 pairs at 3.65 Å. The spins form alternating (110) layers, 2.7 Å apart.", "This is the lowest state found from 37 collinear starts. The list's distances and energies, per magnetic atom, are from rougher runs with fewer k-points, on the structure relaxed from parallel spins. With the two compared states relaxed and with the full k-points, this state lies 13.9 meV per magnetic atom below the state that parallel spins led to. Some spins of a parallel start turned over by themselves, so there is no relaxed parallel state to compare with. The list leaves out further states, from +1.1 up. The atoms that count as magnetic here are 2/3 of the V and all of the Co."]}}